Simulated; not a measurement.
{"formula": "LiBaB9O15", "space_group": "R3c", "property": "large polarons", "method": {"name": "r²SCAN, by Fröhlich's model and Feynman's solution of it, from the band masses, the Born charges and the vibrations at Γ", "program": "dft", "known_error": "In our tests on six simple semiconductors and halides, the electrons' coupling lay within 20% of the value that follows from measurements in five (listed by Devreese, arXiv:cond-mat/0004497) and was half of it in CuCl (whose measured phonon we took from memory), and holes, edges of d or f bands and compounds of Pb, Bi or Po weren't tested."}, "notes": ["Masses are in electron masses, at the polar phonons' energy from each band edge, and α is the Fröhlich coupling. The model leaves out short-range forces, which can trap a carrier whatever its α.", "Here k is in the reciprocal vectors of the cell that is given.", "The remaining notes are on the crystal's structure and ground state.", "The gap in r²SCAN is typically 20 to 30% too narrow, by our tests."], "structure": {"cell": {"a": 11.001, "c": 17.074}, "sites": [["Li", "6a", 0, 0, -0.0001], ["Ba", "6a", 0, 0, 0.2389], ["B", "18b", -0.0014, 0.43, 0.4831], ["B", "18b", 0.0656, 0.2684, 0.4222], ["B", "18b", 0.1296, 0.3984, 0.2111], ["O", "18b", 0.0168, 0.2682, 0.2053], ["O", "18b", 0.079, 0.3972, 0.4273], ["O", "18b", 0.1048, 0.5513, 0.0267], ["O", "18b", 0.1603, 0.4958, 0.1506], ["O", "18b", 0.2184, 0.4405, 0.2729]], "relaxed_in": "r²SCAN", "starting_structure": "a measured one from the Crystallography Open Database"}, "values": {"electron_frohlich_coupling": 5.25, "electron_polaron_binding_meV": 221, "electron_polaron_mass_m_e": 2.8, "hole_frohlich_coupling": null, "hole_polaron_binding_meV": null, "hole_polaron_mass_m_e": null, "mean_longitudinal_polar_phonon_meV": 39}, "ground_state": {"method": "r²SCAN", "program": "dft", "energy_above_hull_meV_per_atom": 0, "magnetic_order": "none"}, "notes_on_the_results": {"notes": ["ε∞ is 2.40 and ε₀ is too large to be sure of, and 1/ε∞ − 1/ε₀, as a mean over directions, is 0.291. The longitudinal polar modes that screen most lie between 8 and 188 meV. One mean stands for them only roughly.", "Electrons, at Γ: the conductivity mass is 0.63, and α uses ⟨√m⟩² = 0.63. Summed over the polar modes, α is 5.25, and with a mean phonon of 39 meV the length √(ħ/2mω) is 12.5 Å. The polaron is bound by 221 meV, and its mass is 2.8.", "Holes, at Γ: the conductivity mass is 8.7, and α uses ⟨√m⟩² = 12. Summed over the polar modes, α is 23.34, and with a mean phonon of 39 meV the length √(ħ/2mω) is 2.8 Å. The polaron is bound by 2360 meV, and its mass is 56000. The polaron's binding and mass are unsure, since so strongly coupled a carrier may well trap itself and hop, which a large polaron's model doesn't describe. None of these numbers for the holes counts as a value, since their band is so far from a parabola that the fitted conductivity mass may be far too light, and since in r²SCAN another valley at the zone-boundary point k = (0, 0.5, 1), or a flat stretch of the band, lies within 0.05 eV of their edge, and the model leaves that out."]}, "run_times": {"this_property": ["r²SCAN DFPT Γ-point phonons, permittivity and Born charges with their ground state (52 atoms, 3×3×3 k-mesh, further k-points of its own for the field's response): 4.6 min on 16 vCPUs (Intel Xeon).", "r²SCAN single point with band energies, 4 runs (52 atoms, 3×3×3 k-mesh): from 20 s (bands at 6 k-points) to 60 s (bands at 56 k-points) on 16 vCPUs (Intel Xeon), summing to 2.2 min.", "Together these used 1.8 vCPU-hours."]}}